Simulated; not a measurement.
{"film": "amorphous In–Ga–Zn oxide (In:Ga:Zn = 2:2:1)", "defect": "one added H", "series": "Added H atoms in amorphous In–Ga–Zn oxide (In:Ga:Zn = 2:2:1), from site to site", "method": "Plane-wave PAW DFT in our DFT code, at the one k-point (¼, ¼, ¼) and at the film's own fixed lattice. r²SCAN found the structures, with the middle of a smooth cutoff at 330 eV in the searches and then at 540 eV. HSE06, DD-PBE0 and HISS are single points at those structures, at 510 eV. DD-PBE0 has 1/ε∞ = 0.278 of exact exchange, by the film's calculated ε∞, and HISS is a double range-separated hybrid. An even number of electrons was relaxed without spin, and then tested for a lower magnetic state in r²SCAN, but in the hybrids only at saddles with a narrow gap. \"HSE06, relaxed\" is no single point, but has each structure converged again in HSE06. At each charge DFT relaxed starting structures about the site, and for a full shell that stayed there a learned potential proposed more. The lowest form at the site was taken, which needn't be the lowest in the cell. Where hops were searched, it then settled, step by step, into any lower minimum that it reaches with its electrons kept, either over less than 0.2 eV or, if that minimum is no hop away, by a way no higher than its lowest hop. Values are for the settled form unless they say otherwise. H was searched throughout one sphere, of radius 3.5 Å about an O, so its forms lie at different places. At +1 it's a hydroxyl. At −1 it was searched as H⁻ on metal, and separately as a hydroxyl beside two electrons that metals trap within 4.2 Å of the H, and a level takes the lower of those in each method unless it says otherwise. That second search mostly began by drawing two metals together as the O between them made way. It had no learned potential, hops or settling, so how fast its form arises is unknown, and charge 0 wasn't started from it. A formation energy has the Fermi level at the conduction edge, counts O from ½O₂ and H from ½H₂ at rest, and has Kumagai and Oba's correction for a charge's images. A level (q/q′) is the Fermi level at which those charges tie. Levels are counted from the same method's conduction edge in the perfect cell, with its atoms at rest, so a negative one is in the gap and a positive one in the band. That edge is at Γ, from a 2×2×2 mesh. Electrons that spread over more than a quarter of the atoms are the band's, and give no value. Atoms' shares and charges, lengths and harmonic wavenumbers are r²SCAN's. A free energy adds the ideal gas and three modes for each atom that comes or goes, and no other change in the film's vibrations or edges. To see whether the glass itself had relaxed, each full shell's form was undone, with any missing O put back in the best of up to 25 holes. A form one hop away wasn't, and may include such a gain. It's the end of one of the lowest few hops, and others may end lower. In, Ga and Zn count as bonded to O within 2.65, 2.35 and 2.5 Å, and to H within 2.45, 2.2 and 2.25. A bond to O is broken or made if it passes that by 0.15 Å on both sides. Coordinates are in Å from the O, the vacant site, the H or the middle of two H.", "film's_making": "The film is modelled by 8 cubic, periodic and stoichiometric cells of 168 atoms, with no surface and no hydrogen of their own. A learned potential cooled each from a melt, at 10 K/ps from 1,900 to 700 K, at no pressure. r²SCAN relaxed the cells to zero pressure, though a cube keeps a shear stress of about 1 GPa, and aged them: it put a vacancy (neutral, and +2) or a proton at each O, or a hydride beside each metal atom, relaxed, undid that and relaxed again, and kept any form that was over 0.04 eV lower with no O–O or metal–metal bond. A wider search can still find lower ones. A sputtered or ALD film isn't made so, and its structure may differ.", "known_errors": "At 34 sites r²SCAN's search was repeated with twice the effort and another seed. Of their 60 forms, 49 kept their energy within 0.05 eV. Seven came out lower, by up to 0.4 eV (about 30% of r²SCAN's gap), and four higher, by up to 0.75. Forms in five compositions were relaxed again in cells eight times as large, in r²SCAN at the lower cutoff and with no new search. Some bare vacancies then gave their electrons to the band, and fell by 0.4 to 1.5 eV (30% of r²SCAN's gap or more), so the small cell can hold forms that a film wouldn't. They were all three neutral ones whose filled level lay within 0.3 eV of the conduction edge, three of 13 from there to 0.7, and seven of nine at +1 within 0.6, but none of 13 deeper forms. With electrons kept at the defect, 39 levels moved by 0.05 eV (root mean square; 4% of that gap), and 81 formation energies by 0.06, but 20 others, in which more than five atoms move over 0.5 Å, by 0.18 (15%). At the same structures, 16 r²SCAN levels differed in VASP by 0.04 eV, and 40 formation energies by 0.07 (root mean squares; 3 and 5% of the gap). From each method's conduction edge, 29 levels lay on average 0.57 eV higher in r²SCAN than in the RPA with G₀W₀'s edge, and 0.40 higher in HSE06 (19 and 14% of G₀W₀'s gap). DD-PBE0's and HISS's differed from the RPA's by 2 and 5% of it (root mean squares), though their gaps are 17% wider. Those tests were made before the hydroxyl was searched at −1. With about twice the starts its energy stayed within 0.05 eV at 17 of 24 sites, fell at six, by up to 0.3 eV (about 25% of r²SCAN's gap), and rose at one, by 0.4. A site then also starts from the whole cell's other minima, which lowered about one in eight, by a median of 0.3 eV and up to 1.2. Others may be missed by as much. In cells eight times as large, 20 forms with two electrons trapped beside one H were relaxed again too. Five of the nine whose filled level lay over r²SCAN's conduction edge or within 0.3 eV of it gave them to the band, but none of 11 deeper ones. With their electrons kept, their levels moved by 0.05 eV (root mean square; 3% of r²SCAN's gap). With the hydroxyl, 13 r²SCAN levels differed in VASP by 0.02 eV (2% of the gap), and 11 lay on average 0.57 eV over the RPA's, HSE06's 0.36 over, DD-PBE0's 0.04 under and HISS's 0.06 over (19, 12, 1 and 2% of G₀W₀'s gap). The correction for images puts its whole charge at the H, which by a model of two point charges lowers its level by about 0.02 eV.", "lab_check": "We found no measured thermodynamic level or formation energy of this defect in an amorphous film, so those and their trends with composition are unchecked. r²SCAN and HSE06 make H a shallow donor in crystalline ZnO, In₂O₃ and β-Ga₂O₃, as H or muonium is observed to be, while DD-PBE0 and HISS put its (+1/−1) level 0.3 eV under β-Ga₂O₃'s conduction edge. In dense amorphous InGaZnO₄ each method makes the lowest H⁺ stabler than the lowest H⁻ up to the conduction edge, in all eight cells, and in HSE06 no neutral atom was stable at any of 58 sites, as measured carriers and muons imply. A hydroxyl beside two trapped electrons, which was searched after that check, is stabler than the cell's lowest H⁺ at the edge in one of them in DD-PBE0 and HISS, and in none in r²SCAN or HSE06. With no bar set, H⁻'s filled level there (at the 50 or so sites where it stood out from the valence band) was on average 27% shallower in HSE06 than a measured state that grows with H but may be OH's, and 3 to 6% deeper in HISS and DD-PBE0. Five of hydrogen's harmonic wavenumbers in crystalline ZnO and In₂O₃ were 5.3% from measured ones in r²SCAN (root mean square, with the stretches' anharmonicity taken out), which just misses our bar of 5%. HSE06's gap of amorphous InGaZnO₄ is 21% under measured ones, and DD-PBE0's and HISS's are 8 to 9% over.", "cell": {"atoms": "In28 Ga28 Zn14 O98", "side_Å": 12.84, "film's_density_g/cm³": 5.88}, "site": "cell 3, site 160, an O that was chosen at random, apart from its cell's others", "cell's_gap_eV": {"r²SCAN": 1.36, "HSE06": 2.49, "DD-PBE0": 3.46, "HISS": 3.41, "HSE06, relaxed": 2.51}, "calculated_static_permittivity_in_the_correction": 12.5, "charges": [{"charge": "+1", "starting_structures": "53, of which 12 went to another place or bonding", "hydrogen_is": "a hydroxyl", "hydrogen": [{"nearest_O_Å": 0.996, "next_O_Å": 1.67, "between_those_O_Å": 2.67, "nearest_O's_metals": "Ga at 1.86 Å (4 O), Ga at 1.92 Å (6 O)", "Bader_charge_e": 0.62}], "from_the_chosen_site_Å": 1.67, "film's_change": {"furthest_move": "O by 0.77 Å", "move_over_0.5_Å": "1 O", "bonds_broken": "1 Ga–O"}, "atoms_within_3.5_Å_xyz": "H 0.00 0.00 0.00; O -0.49 -0.49 -0.72; O 0.76 0.91 1.18; Ga -2.26 0.04 -0.53; O 2.19 -0.08 -1.07; Ga 0.51 -0.36 -2.36; Ga 2.13 1.47 0.04; O -2.25 0.61 1.22; Zn -0.80 1.99 1.56; In 0.69 -0.64 2.58; O -0.82 2.97 -0.20; O 1.39 -2.29 1.56; In 2.33 -2.17 -0.27; O 0.50 1.48 -2.85; O 0.97 -2.48 -1.91; O -1.13 -1.57 2.74; O -2.48 1.22 -1.97", "H's_wavenumbers_cm⁻¹": [3070, 1259, 936], "formation_energy_eV": {"r²SCAN": -0.72, "HSE06": -0.52, "DD-PBE0": -0.12, "HISS": -0.19, "HSE06, relaxed": -0.49}, "of_which_the_images'_correction_in_r²SCAN_eV": 0.1, "to_add_for_a_free_energy_eV": {"for its H, against 0.05 bar of H₂": {"100 °C": 0.44}}}, {"charge": "0", "searched_without": "any start from the hydroxyl beside trapped electrons, which with one electron may be a form too, and the lowest", "starting_structures": "2, of which 2 gave electrons to the conduction band", "no_form": "r²SCAN found none here, and the hybrids weren't tried."}, {"charge": "−1", "searched_as": "H⁻ on metal", "starting_structures": "45, of which 6 went to another place or bonding and 10 gave electrons to the conduction band", "hydrogen_is": "H on metal", "hydrogen": [{"nearest_O_Å": 2.443, "its_metals": "Ga at 1.78 Å (5 O), In at 2.02 Å (5 O)", "Bader_charge_e": -0.51}], "from_the_chosen_site_Å": 2.47, "film's_change": {"furthest_move": "O by 0.73 Å", "move_over_0.5_Å": "1 O"}, "atoms_within_3.5_Å_xyz": "H 0.00 0.00 0.00; Ga -0.92 -0.10 -1.52; In 1.79 0.87 -0.36; O 0.82 0.53 -2.24; O -2.35 -0.60 -0.38; O -1.05 1.95 -1.24; O 1.62 0.97 1.70; O 2.36 -1.27 0.01; O -0.22 -2.02 -1.75; In -2.04 -0.42 1.74; O -0.51 -1.77 2.17; In 1.53 -0.99 2.37; Ga 1.60 -2.12 -1.48; O -1.41 1.46 2.45; In 0.38 2.47 2.42", "H's_wavenumbers_cm⁻¹": [1311, 1105, 742], "highest_filled_Kohn–Sham_level_with_over_8%_on_H,_where_near_or_over_the_valence_edge_eV": {"r²SCAN": -1.0, "HSE06": -1.82, "DD-PBE0": -2.74, "HISS": -2.59, "HSE06, relaxed": -1.85}, "formation_energy_eV": {"r²SCAN": 1.78, "HSE06": 1.67, "DD-PBE0": 1.26, "HISS": 1.36, "HSE06, relaxed": 1.62}, "of_which_the_images'_correction_in_r²SCAN_eV": 0.11, "a_lower_form_one_hop_away": {"hop": "H moves among the metals", "barrier_in_r²SCAN_eV": 0.49, "formation_energy_eV": {"r²SCAN": 1.46, "HSE06": 1.36, "DD-PBE0": 0.96, "HISS": 1.1, "HSE06, relaxed": 1.33}}, "to_add_for_a_free_energy_eV": {"for its H, against 0.05 bar of H₂": {"100 °C": 0.31, "250 °C": 0.43}}}, {"charge": "−1", "searched_as": "a hydroxyl beside two trapped electrons", "starting_structures": "96, of which 13 went to another place or bonding, 61 gave electrons to the conduction band and 5 trapped their charge elsewhere in the film. The structure given was relaxed from a minimum of another search in this cell", "hydrogen_is": "a hydroxyl", "hydrogen": [{"nearest_O_Å": 0.99, "next_O_Å": 1.72, "between_those_O_Å": 2.7, "nearest_O's_metals": "Ga at 1.99 Å (6 O), In at 2.18 Å (6 O), In at 2.45 Å (5 O)", "Bader_charge_e": 0.59}], "trapped_electrons": {"of_the_highest_filled_level": "In with 3 O has 25% (and gains 0.84 e), In with 5 O has 7% (and gains 0.17 e)", "closest_of_those_metals": "In–In at 3.10 Å, against 5.51 in the perfect film"}, "from_the_chosen_site_Å": 3.5, "film's_change": {"furthest_move": "In by 2.20 Å", "move_over_0.5_Å": "2 In, 1 Zn, 3 O and 1 Ga", "bonds_broken": "4 In–O, 1 Ga–O and 1 Zn–O", "bonds_made": "1 In–O, 2 Ga–O and 2 Zn–O"}, "atoms_within_3.5_Å_xyz": "H 0.00 0.00 0.00; O -0.69 -0.46 -0.54; O 1.01 1.00 0.97; Ga 1.13 -0.48 2.07; In -2.15 1.15 -0.36; O 1.14 -2.00 0.93; Ga -0.51 -2.42 -0.33; In 1.85 1.24 -1.16; O -1.77 1.25 1.75; In 0.12 -0.71 -2.84; O 0.81 -2.44 -1.72; In -0.14 2.70 1.70; O -1.05 3.04 -0.23; In 2.64 -1.74 -0.81; O -1.66 1.44 -2.46; O -0.12 -0.85 3.34; O -3.41 -0.67 0.08", "H's_wavenumbers_cm⁻¹": [3175, 1176, 957], "trapped_electrons'_Kohn–Sham_level_eV": {"r²SCAN": -0.56, "HSE06": -1.13, "DD-PBE0": -1.99, "HISS": -1.65, "HSE06, relaxed": -1.24}, "formation_energy_eV": {"r²SCAN": 0.99, "HSE06": 0.66, "DD-PBE0": 0.25, "HISS": 0.3, "HSE06, relaxed": 0.64}, "of_which_the_images'_correction_in_r²SCAN_eV": 0.05, "relaxed_at_+1,_in_r²SCAN_at_the_lower_cutoff": {"over_the_form_given_at_+1_eV": -0.15, "film's_furthest_atom_from_its_first_place_Å": 0.78}}], "level_(+1/−1)_from_the_conduction_edge_eV": {"r²SCAN": 0.85, "HSE06": 0.59, "DD-PBE0": 0.19, "HISS": 0.24, "HSE06, relaxed": 0.56}, "that_level_with_each_form_at_−1_eV": {"searched as H⁻ on metal": {"r²SCAN": 1.25, "HSE06": 1.09, "DD-PBE0": 0.69, "HISS": 0.78, "HSE06, relaxed": 1.05}, "searched as a hydroxyl beside two trapped electrons": {"r²SCAN": 0.85, "HSE06": 0.59, "DD-PBE0": 0.19, "HISS": 0.24, "HSE06, relaxed": 0.56}}, "that_level_with_the_lower_forms_one_hop_away_eV": {"r²SCAN": 0.85, "HSE06": 0.59, "DD-PBE0": 0.19, "HISS": 0.24, "HSE06, relaxed": 0.56}, "stable_charge_at_the_conduction_edge,_before_any_hop": {"r²SCAN": "+1", "HSE06": "+1", "DD-PBE0": "+1", "HISS": "+1", "HSE06, relaxed": "+1"}, "those_methods_agree_on_it": true, "notes": ["In the second form at −1, a start whose charge was trapped further off, and so doesn't count as this defect's, lay 0.5 eV lower in the search.", "In the second form at −1, the film doesn't go back once the defect is undone, but in r²SCAN stays 0.69 eV over where it began."], "note_on_the_runs": "A run of rough relaxations has up to four, with the time of all and the steps of the longest.", "run_times": ["rough r²SCAN relaxations of a search, in our DFT code, 31 runs (168 to 169 atoms): 45 to 516 s each on 8 vCPUs (AMD EPYC).", "relaxations with a learned potential, and not DFT, 2 runs (169 atoms): 7 to 9 s each on one shared H100.", "r²SCAN relaxation and single point, in our DFT code, 5 runs (168 to 169 atoms): 204 to 305 s each on 8 vCPUs (AMD EPYC, AMD EPYC 9755).", "single points in HSE06, DD-PBE0, HISS, with the search for lower states, in our DFT code, 3 runs (168 to 169 atoms): 45 to 65 s each on one H200.", "HSE06 relaxation and single point, in our DFT code, 3 runs (168 to 169 atoms): 24 to 34 s each on one H200.", "r²SCAN force constants by finite differences, in our DFT code, 3 runs (169 atoms): 301 to 675 s each on 8 vCPUs (AMD EPYC, AMD EPYC 9755).", "the molecule H₂ in each method, in our DFT code (2 atoms): 50 s on one H200.", "rough r²SCAN relaxations of a search, in our DFT code, 27 runs (168 to 169 atoms): 121 to 2,873 s each on 4 vCPUs (AMD EPYC, AMD EPYC 9755, Intel Xeon).", "single points in HSE06, DD-PBE0, HISS, with the search for lower states, in our DFT code (169 atoms): 42 s on one H100.", "HSE06 relaxation and single point, in our DFT code (169 atoms): 27 s on one H100.", "single points in r²SCAN, HSE06, DD-PBE0, HISS, with the search for lower states, in our DFT code (168 atoms): 126 s on one H200.", "single points in HSE06, with the search for lower states, in our DFT code (168 atoms): 35 s on one H200."]}